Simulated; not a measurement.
{"formula": "Ti3V2Si3", "space_group": "P6_3/mcm", "property": "relaxed structure and formation energy", "method": {"name": "r²SCAN", "program": "dft", "known_error": "On magnetic metals in our tests, it missed measured formation enthalpies by 0.08 eV per atom and volumes by 2% on average. Its competing phases and elements may have used any of our builds. Put on one zero, their energies agreed within 0.13 meV per atom in nine of ten, but about one magnetic run in fifty ended in another state."}, "notes": ["A learned potential took the relaxation's first steps, and DFT finished it. No distortion of lower symmetry was looked for, except any that an order of spins or orbitals brings, so the crystal may be unstable against one.", "The hull is built from a list of measured and predicted phases of these elements, in the same method. Most of those were relaxed by a learned potential and then loosely by DFT, which in a few left the potential's cell as it was.", "In our tests the cohesive energies of 22 transition metals missed by 0.4 eV per atom on average, and a compound carries its elements' errors in proportion.", "The states at the Fermi level are averaged over about 0.1 eV.", "The formation energy is relative to ω-Ti (lower in r²SCAN than its usual form), bcc V and diamond Si.", "Our list of phases has no other structure of this formula, so none was compared.", "The relaxed crystal is itself among the listed phases, one from the Materials Project."], "caution": "Some of these results are doubtful; see the notes after them.", "values": {"formation_energy_eV_per_atom": -0.8, "energy_above_hull_meV_per_atom": 0, "cohesive_energy_eV_per_atom": 5.47, "band_gap_eV": 0.0, "states_at_fermi_level_per_eV_per_atom": 0.44, "unenhanced_sommerfeld_coefficient_mJ_per_K2_per_mol_of_atoms": 1.04, "density_g_per_cm3": 4.79, "volume_Å3_per_atom": 14.29, "magnetic_order": "antiferromagnetic", "kind_of_order_is_decided_in_this_method": true, "net_moment_μB_per_formula_unit": 0.0, "dimensions_of_bonding": 3, "is_polar": false, "nearest_neighbours_Å": {"V–V": 2.46, "Ti–Si": 2.55}, "neighbours": {"Ti": "5 Si (2 at 2.55, 1 at 2.60 and 2 at 2.70 Å), 6 Ti (4 at 3.05 and 2 at 3.12 Å) and 4 V at 3.07 Å", "V": "2 V at 2.46 Å, 6 Si at 2.56 Å and 6 Ti at 3.07 Å", "Si": "5 Ti (2 at 2.55, 1 at 2.60 and 2 at 2.70 Å), 4 V at 2.56 Å and 2 Si at 2.88 Å"}, "lowest_mixture_of_other_formulas": [{"formula": "Ti5V5Si6", "space_group": "Amm2", "share_of_atoms": 0.8, "formation_energy_eV_per_atom": -0.758, "structure_is_from": "Alexandria"}, {"formula": "Ti5Si3", "space_group": "P6_3/mcm", "share_of_atoms": 0.2, "formation_energy_eV_per_atom": -0.802, "structure_is_from": "the Materials Project"}], "energy_above_that_mixture_meV_per_atom": -33}, "structure": {"cell": {"a": 7.318, "c": 4.929}, "sites": [["Ti", "6g", 0.2461, 0, 0.25], ["V", "4d", "1/3", "2/3", 0], ["Si", "6g", 0.6016, 0, 0.25]], "relaxed_in": "r²SCAN", "before_relaxation": {"source": "a calculated one from the Materials Project", "space_group": "P6_3/mcm", "cell": {"a": 7.312, "c": 4.923}, "sites": [["Ti", "6g", 0.246, 0, 0.25], ["V", "4d", "1/3", "2/3", 0], ["Si", "6g", 0.6007, 0, 0.25]]}}, "notes_on_the_results": {"notes": ["Only some starts reach its moments, and DFT often gives such a metal moments that the real one lacks, so this one's may not be real."]}, "run_times": {"relaxation_and_ground_state": ["The learned potential PET-OMat, first guess at the structure, which DFT may not use (16 atoms): 7 s on 4 vCPUs (Intel Xeon).", "r²SCAN single point, 17 runs: from 8 s (16 atoms, 175 k-points, light settings) to 2.3 min (32 atoms, 144 k-points, spin-polarised, light settings) on 4 vCPUs, summing to 10 min.", "r²SCAN single point, 3 runs (32 atoms, 126 k-points, spin-polarised, light settings): 3 to 4 s each on one H100 GPU, summing to 11 s.", "r²SCAN single point, 2 runs (32 atoms, spin-polarised, light settings): 26 s (100 k-points) and 55 s (144 k-points) on 16 vCPUs (AMD EPYC).", "r²SCAN relaxation, 2 runs (16 atoms, 200 k-points): 16 s (5 steps) and 19 s (7 steps) on 4 vCPUs (Intel Xeon 6975P-C).", "r²SCAN relaxation (16 atoms, 200 k-points, spin-polarised, 5 steps): 4 s on one H100 GPU.", "r²SCAN single point (16 atoms, 175 k-points, spin-polarised, light settings): 45 s on 4 vCPUs (AMD EPYC 9R45).", "r²SCAN single point with band energies (16 atoms, 490 k-points, bands at 144 k-points, spin-polarised): 98 s on 4 vCPUs (Intel Xeon 6975P-C).", "Together these used 75 vCPU-minutes and 15 s of an H100."]}}